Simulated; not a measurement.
{"formula": "Pr6RuBr10", "space_group": "P-1", "property": "magnetic ground state among collinear orders", "method": {"name": "r²SCAN+rVV10", "program": "our DFT code", "known_error": "On insulators without a U in our tests, it told rightly whether a magnet has a net moment or is an antiferromagnet in 124 of 135, missed measured ordered moments by 0.4 μB on average, and gave an order to 9 of 22 that really have none. Its competing phases and elements may have used one too. Put on one zero, their energies agreed within 0.13 meV per atom in nine of ten, but about one magnetic run in fifty ended in another state."}, "notes": ["The moments are spins alone, and a site's is that within a sphere whose radius is about 0.4 of its atom's shortest bond.", "A label such as Pr1 counts that element's sites, in the structure's order.", "Pr is calculated as trivalent, with its 4f electrons held in the core, so their moment and levels are left out. Its PAW file is pslibrary's, regenerated with an added f projector that was set by agreement with VASP."], "caution": "Some of these results are doubtful; see the notes after them.", "structure": {"cell": {"a": 7.627, "b": 9.436, "c": 9.352, "alpha": 110.23, "beta": 97.63, "gamma": 107.48}, "sites": [["Pr", "2i", 0.0188, 0.6935, 0.8986], ["Pr", "2i", 0.1234, 0.0423, 0.7508], ["Pr", "2i", 0.3873, 0.1553, 0.1992], ["Ru", "1a", 0, 0, 0], ["Br", "2i", 0.0976, 0.3706, 0.8267], ["Br", "2i", 0.1785, 0.7224, 0.6273], ["Br", "2i", 0.2715, 0.0783, 0.462], ["Br", "2i", 0.3831, 0.4813, 0.2856], ["Br", "2i", 0.4472, 0.8223, 0.082]], "relaxed_in": "r²SCAN+rVV10", "starting_structure": "a calculated one from the Materials Project"}, "values": {"magnetic_order_without_4f_moments": "antiferromagnetic", "kind_of_order_is_decided_in_this_method": true, "net_moment_without_4f_moments_μB_per_formula_unit": 0.0, "site_moments_without_4f_moments_μB": {"Pr1": [0.1, -0.1], "Pr2": [0.09, -0.09], "Pr3": [0.11, -0.11], "Ru": [0.19, -0.19]}, "list_of_orders": [{"order": "the ground state's order (spins opposed in all of the Ru–Ru pairs at 7.63 Å, none at 9.35 Å and all at 9.44 Å)", "energy_meV_per_magnetic_atom": -2.6}, {"order": "spins opposed in all of the Ru–Ru pairs at 7.63 Å, all at 9.35 Å and all at 9.44 Å", "energy_meV_per_magnetic_atom": -2.5}, {"order": "spins opposed in none of the Ru–Ru pairs at 7.63 Å, all at 9.35 Å and all at 9.44 Å", "energy_meV_per_magnetic_atom": -1.8}, {"order": "spins opposed in none of the Ru–Ru pairs at 7.63 Å, none at 9.35 Å and all at 9.44 Å", "energy_meV_per_magnetic_atom": -1.8}, {"order": "parallel spins on Ru with Pr1, Pr2 and Pr3 opposed", "energy_meV_per_magnetic_atom": 0}]}, "ground_state": {"method": "r²SCAN+rVV10", "program": "our DFT code", "energy_above_hull_meV_per_atom": 0}, "notes_on_the_results": {"notes": ["By their coarse meshes of k-points, the list's energies can be several meV off.", "Spins are opposed in all of the Pr2–Ru pairs at 2.73 Å and in all of the Pr1–Ru pairs at 2.77 Å. The pairs that Br bridges at over 140° are Pr–Br–Pr at 6.09 Å (171°), all parallel; and Pr–Br–Pr at 6.14 Å (173°) and 6.21 Å (177°), all opposed.", "This is the lowest state found from nine collinear starts. The list's distances and energies, per Pr or Ru atom, are from rougher runs with fewer k-points, on the structure relaxed from parallel spins. With the full k-points, and relaxed only where that promised a gain, this state lies 2.5 meV per Pr or Ru atom below the state whose large Ru spins are parallel. Relaxing this order promised next to no gain, so its structure is the one to which the parallel start relaxed. The list leaves out further states, from −0.8 up.", "In r²SCAN+rVV10, a gap as narrow as this crystal's is often half the real one, or less."]}}